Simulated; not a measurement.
{"formula": "RbKNaH3", "space_group": "P2_1/m", "property": "relaxed structure and formation energy", "method": {"name": "r²SCAN", "program": "dft", "known_error": "On compounds other than oxides and halides in our tests, it missed measured formation enthalpies by 0.06 eV per atom and volumes by 1.6% on average. Its competing phases and elements may have used any of our builds. Put on one zero, their energies agreed within 0.13 meV per atom in nine of ten, but about one magnetic run in fifty ended in another state."}, "notes": ["A learned potential took the relaxation's first steps, and DFT finished it. No distortion of lower symmetry was looked for, except any that an order of spins or orbitals brings, so the crystal may be unstable against one.", "The hull is built from a list of measured and predicted phases of these elements, in the same method. Most of those were relaxed by a learned potential and then loosely by DFT, which in a few left the potential's cell as it was.", "The formation energy leaves out zero-point energy, which matters with so much hydrogen.", "A label such as H1 counts that element's sites, in the structure's order.", "The formation energy is relative to bcc Rb, bcc K, bcc Na and H₂ molecules.", "Our list of phases has no other structure of this formula, so none was compared.", "The gap in r²SCAN is typically 20 to 30% too narrow, by our tests."], "structure": {"cell": {"a": 6.693, "b": 3.926, "c": 9.725, "beta": 101.05}, "sites": [["Rb", "2e", 0.1542, 0.25, 0.1839], ["K", "2e", 0.7368, 0.25, 0.4469], ["Na", "2e", 0.3707, 0.25, 0.8602], ["H", "2e", 0.0635, 0.25, 0.6763], ["H", "2e", 0.5411, 0.25, 0.675], ["H", "2e", 0.7083, 0.25, 0.0313]], "relaxed_in": "r²SCAN", "before_relaxation": {"source": "a calculated one from the Alexandria database", "space_group": "P2_1/m", "cell": {"a": 6.667, "b": 3.929, "c": 9.708, "beta": 101.01}, "sites": [["Rb", "2e", 0.1546, 0.25, 0.184], ["K", "2e", 0.7365, 0.25, 0.4464], ["Na", "2e", 0.3705, 0.25, 0.8603], ["H", "2e", 0.0626, 0.25, 0.6765], ["H", "2e", 0.542, 0.25, 0.6749], ["H", "2e", 0.7092, 0.25, 0.0314]]}}, "values": {"formation_energy_eV_per_atom": -0.257, "energy_above_hull_meV_per_atom": 22, "cohesive_energy_eV_per_atom": 1.87, "band_gap_eV": 3.55, "gap_is_direct": false, "least_direct_gap_eV": 3.69, "density_g_per_cm3": 1.99, "volume_Å3_per_atom": 20.9, "magnetic_order": "none", "dimensions_of_bonding": 3, "is_polar": false, "nearest_neighbours_Å": {"Na–H": 2.31, "K–H": 2.77, "Rb–H": 2.93}, "neighbours": {"Rb": "7 H at 2.93 to 3.13 Å", "K": "6 H (2 at 2.77, 1 at 2.78 and 3 at 2.81 Å) [KH₆ trigonal prism]", "Na": "5 H at 2.31 to 2.54 Å [NaH₅ trigonal bipyramid]", "H1": "1 Na at 2.45 Å, 3 K (2 at 2.77 and 1 at 2.81 Å) and 2 Rb at 2.93 Å", "H2": "1 Na at 2.31 Å, 3 K (1 at 2.78 and 2 at 2.81 Å) and 2 Rb at 2.97 Å", "H3": "3 Na (2 at 2.34 and 1 at 2.54 Å) and 3 Rb (1 at 3.07 and 2 at 3.13 Å)"}, "shortest_distances_of_other_pairs_Å": {"Na–Na": 3.53, "K–Na": 3.53, "Rb–Na": 3.71, "Rb–Rb": 3.93, "K–K": 3.93}, "lowest_mixture_of_other_formulas": [{"formula": "KH", "space_group": "Fm-3m", "share_of_atoms": 0.333, "formation_energy_eV_per_atom": -0.292, "structure_is_from": "the Materials Project"}, {"formula": "NaH", "space_group": "Fm-3m", "share_of_atoms": 0.333, "formation_energy_eV_per_atom": -0.288, "structure_is_from": "the Materials Project"}, {"formula": "RbH", "space_group": "Fm-3m", "share_of_atoms": 0.333, "formation_energy_eV_per_atom": -0.257, "structure_is_from": "the Materials Project"}], "energy_above_that_mixture_meV_per_atom": 22}, "notes_on_the_results": {"notes": ["Through its 5 H, Na shares edges with 2 Na, and corners with 2 Na (Na–H–Na 114°). That count leaves out Rb and K.", "No moments survive from a start with parallel spins.", "The band gap is indirect, from the zone-boundary point k = (0.5, 0, −0.5) to the zone-boundary point k = (0, 0, 0.5). The least direct gap lies at the zone-boundary point k = (0, 0, 0.5). Here k is in the reciprocal axes of the conventional cell."]}, "run_times": {"relaxation_and_ground_state": ["The learned potential PET-MAD, first guess at the structure, which DFT may not use (12 atoms): 14 s on 4 vCPUs (AMD EPYC).", "r²SCAN single point, 2 runs (12 atoms): 14 s (36 k-points, spin-polarised) and 16 s (150 k-points) on 4 vCPUs (Intel Xeon).", "r²SCAN relaxation (12 atoms, 36 k-points, 5 steps): 15 s on 4 vCPUs (Intel Xeon).", "r²SCAN single point with band energies (12 atoms, 36 k-points, bands at 97 k-points): 5 s on 16 vCPUs (Intel Xeon).", "r²SCAN single point with band energies (12 atoms, 36 k-points, bands at 27 k-points): 8 s on 4 vCPUs (Intel Xeon).", "Together these used 5.8 vCPU-minutes."]}}